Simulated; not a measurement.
{"formula": "Y2RuAu", "space_group": "Fm-3m", "property": "optical response and colour of a metal", "method": {"name": "r²SCAN", "program": "dft", "known_error": "In our tests on 21 metals, its reflectance near 633 nm missed the measured one by 4 percentage points in the median, but by 19 to 28 in copper, TiN and AuAl₂, and in an earlier test by 38 in VN."}, "notes": ["The spectrum is that of independent particles, without local fields or spin–orbit coupling. The free electrons' damping isn't calculated, but taken as 0.1 eV. The transitions between bands are smeared by 0.1 eV, and their lifetimes, which would smooth peaks and dips, are left out.", "A reflectance is a flat surface's at normal incidence, and the colour is that of its mirror reflection in daylight. They and ε are means over polarisations. The film is free-standing and has that mean ε, and the sunlight is AM1.5G. The sphere is far smaller than the wavelength, and a value for a range is a mean over photon energy. The dip is the lowest clear local minimum from 390 to 750 nm, and its place is only rough.", "r²SCAN puts the filled d bands of Au too high, so any transitions from them begin too low, in a true metal by some tenths of an eV.", "The lowest plasmon is taken as the first energy at which ε₁ rises through zero with an ε₂ under 2, or under 5 if that zero is sharp. The strongest peak of energy loss can lie far higher. Over 8 eV ε₁ often grazes zero, so the plasmon can be many eV wide, and another zero could have counted. Its energy hasn't been tested against measurement."], "values": {"unscreened_plasma_energy_of_free_electrons_eV": 5.56, "lowest_plasmon_eV": 11.18, "interband_onset_eV": null, "reflectance_percent": {"450 nm": 44, "550 nm": 49, "633 nm": 51, "650 nm": 53}, "permittivity_at_633_nm": {"ε1": -3.2, "ε2": 12}, "dip_in_reflectance": {"wavelength_nm": 420, "reflectance_percent": 42}, "interband_ε2": {"0.5 eV": 47, "0.75 eV": 38, "1 eV": 36, "1.25 eV": 19, "1.5 eV": 15, "2 eV": 12, "3 eV": 11, "5 eV": 8.8}, "plasmonic_quality_−ε1/ε2_at_633_nm": 0.26, "colour_CIELAB": {"L*": 75, "a*": 0, "b*": 5, "C*": 5}, "sunlight_absorbed_by_an_opaque_piece_percent": 39, "daylight_through_a_10_nm_film_percent": 34, "absorption_of_a_small_sphere_in_water_um2_per_um3": {"400 to 700 nm": 21, "700 to 1350 nm": 6.2}, "mean_interband_ε2_from_800_to_2500_nm": 31}, "structure": {"cell": {"a": 6.975}, "sites": [["Y", "8c", 0.25, 0.25, 0.25], ["Ru", "4a", 0, 0, 0], ["Au", "4b", 0.5, 0.5, 0.5]], "relaxed_in": "r²SCAN", "starting_structure": "a calculated one from the Materials Project"}, "ground_state": {"method": "r²SCAN", "program": "dft", "energy_above_hull_meV_per_atom": 74, "magnetic_order": "none"}, "notes_on_the_results": {"notes": ["The mean ε₁ first rises through zero at 2.88 eV, but with an ε₂ of 10 that is too damped to count as a plasmon. The lowest zero that is sharp, or has little loss, is the plasmon at 11.18 eV.", "Up to 8 eV, the mean ε₂ of the transitions between bands has local peaks of 49 at 0.6 eV, 12 at 4.4 eV and 7.5 at 6.5 eV. It is already over 1 at 0.3 eV, the lowest energy that is looked at, so no onset is given. A clear window, in which it stays under 1 just above the plasmon, is looked for only where the plasmon lies under 5 eV.", "Between 0.5 and 5 eV, a small sphere of it in water absorbs with its most prominent peak at 3.92 eV, where its cross-section for each volume is 44 μm² per μm³ and ε is 0.55 + 7.2i. By 5 eV that cross-section has risen further, to 55. The sphere's plasmon needs ε₁ near −3.5 and a small ε₂.", "The remaining notes are on the crystal's structure and ground state.", "The crystal lies 74 meV per atom above another structure of this formula, one from Alexandria in space group P4/mmm."]}, "run_times": {"this_property": ["r²SCAN single point with independent-particle optics (4 atoms, 9×9×9 k-mesh, 70 bands, k·p interpolation between the k-points): 24 s on 4 vCPUs (Intel Xeon)."]}}